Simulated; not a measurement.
{"formula": "K4UO2(CO3)3", "space_group": "C2/c", "property": "electric field gradients and quadrupole couplings", "method": {"name": "r²SCAN", "program": "dft", "known_error": "In our tests on 74 crystals, 83 quadrupole couplings of various elements lay typically 10% from the measured ones, and within 25% four times in five, though small ones can be far off."}, "notes": ["The gradients are for atoms at rest. Vzz is the tensor's principal value of largest size. A coupling is the size of eQVzz/h, for the isotope's tabulated quadrupole moment Q (Stone, IAEA, INDC(NDS)-0833, 2021). A site's number counts its element's sites in the structure's order. The gradients are calculated with harder PAW data than usual, which can change the gradients at elements other than U by about a tenth.", "Spin–orbit coupling is left out, which can move the gradients at and beside U. In our tests it moved some heavy elements' by next to nothing, and Bi's in Bi₂Se₃ by over half.", "The remaining notes are on the crystal's structure and ground state.", "Where empty 5f levels set the gap, that in r²SCAN can be far narrower than a hybrid functional's, and we haven't tested it against measurement.", "With spin–orbit coupling a gap in r²SCAN is usually too narrow, so it needn't be nearer the real one than the gap without."], "structure": {"cell": {"a": 10.241, "b": 9.197, "c": 12.228, "beta": 95.02}, "sites": [["K", "8f", 0.1042, 0.1823, 0.0437], ["K", "8f", 0.1844, 0.3476, 0.3448], ["U", "4e", 0, 0.6966, 0.25], ["C", "4e", 0, 0.0091, 0.25], ["C", "8f", 0.1249, 0.4606, 0.5845], ["O", "4e", 0, 0.1455, 0.25], ["O", "8f", 0.042, 0.0675, 0.6703], ["O", "8f", 0.0632, 0.4747, 0.1599], ["O", "8f", 0.103, 0.3204, 0.5773], ["O", "8f", 0.1642, 0.3016, 0.8192], ["O", "8f", 0.1992, 0.4742, 0.0257]], "relaxed_in": "r²SCAN", "starting_structure": "a measured one from the Crystallography Open Database"}, "values": {"sites": {"K1": {"Vzz_1e21_V_per_m2": 1.0, "asymmetry": 0.76, "isotope": "39K", "quadrupole_coupling_size_MHz": 1.46, "highest_NQR_line_MHz": 0.798}, "K2": {"Vzz_1e21_V_per_m2": 2.3, "asymmetry": 0.65, "isotope": "39K", "quadrupole_coupling_size_MHz": 3.35, "highest_NQR_line_MHz": 1.79}, "U": {"Vzz_1e21_V_per_m2": 97.2, "asymmetry": 0.05, "Vzz_axis": "towards a neighbouring O"}, "C1": {"Vzz_1e21_V_per_m2": 3.97, "asymmetry": 0.34}, "C2": {"Vzz_1e21_V_per_m2": 3.89, "asymmetry": 0.41}, "O1": {"Vzz_1e21_V_per_m2": -11.7, "asymmetry": 0.79, "isotope": "17O", "quadrupole_coupling_size_MHz": 7.26, "highest_NQR_line_MHz": 1.99}, "O2": {"Vzz_1e21_V_per_m2": 10.3, "asymmetry": 0.49, "isotope": "17O", "quadrupole_coupling_size_MHz": 6.37, "highest_NQR_line_MHz": 1.83}, "O3": {"Vzz_1e21_V_per_m2": 10.3, "asymmetry": 0.58, "isotope": "17O", "quadrupole_coupling_size_MHz": 6.37, "highest_NQR_line_MHz": 1.8}, "O4": {"Vzz_1e21_V_per_m2": 10.4, "asymmetry": 0.56, "isotope": "17O", "quadrupole_coupling_size_MHz": 6.42, "highest_NQR_line_MHz": 1.83}, "O5": {"Vzz_1e21_V_per_m2": 1.05, "asymmetry": 0.21, "isotope": "17O", "quadrupole_coupling_size_MHz": 0.651, "highest_NQR_line_MHz": 0.194}, "O6": {"Vzz_1e21_V_per_m2": -11.9, "asymmetry": 0.72, "isotope": "17O", "quadrupole_coupling_size_MHz": 7.36, "highest_NQR_line_MHz": 2.04}}}, "ground_state": {"method": "r²SCAN", "program": "dft", "energy_above_hull_meV_per_atom": 0, "magnetic_order": "none"}, "run_times": {"this_property": ["r²SCAN single point with electric field gradients (38 atoms, 72 k-points, 800 eV cutoff): 51 s on 16 vCPUs (AMD EPYC)."]}}